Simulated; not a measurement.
{"subject": "A step of wet etching: the Ge–Ge bond of Ge(GeH₃)(OH)₂–GeH₃, attacked in water by NH₃, with 3 further water molecules", "context": "The cluster is a free molecule that stands for one site of germanium, with no lattice to hold it. The etchant is met in ammonia and the SC-1 clean. Clusters and etchants are crossed systematically, so this needn't be a workable etch, and one step's rate isn't a film's etch rate.", "cluster_smiles": "[OH][Ge:1]([OH])([GeH3])[GeH3:2]", "etchant_smiles": "[NH3:3]", "numbered_atoms": "1 is the centre, 2 leaves it, and 3 or an atom like it attacks. Protons on N, O, S and halogens are free to move, so the names are of the starting forms.", "total_charge": 0, "method": {"search": "A learned potential (OrbMol-v2), with a correction for the solvent that we fitted to DFT, searched at random for the complexes, intermediates and saddles, with protons passing directly or by way of the other molecules. It kept only paths on which the named etchant breaks the named bond, though a water may bind the centre too, and which leave the cluster's other bonds whole. So an attack by another of the molecules, on another bond or on a capping group may be faster. Most of that search ran on a quicker network that we taught to copy the potential, which then refined the lowest. All structures are closed shells, so no path by way of radicals, or of the solid's own electrons and holes, was searched.", "structures_and_vibrations": "B3LYP-D4 in PySCF, in a C-PCM continuum of water with SMD's radii (but at least 2 Å for metals), then converged the lowest candidates, followed each saddle downhill to both its ends by relaxations in short steps, and gave the vibrations, by differences of its forces. Its basis is def2-SVP on H to F, and def2-TZVP on heavier atoms without the main groups' f functions, with diffuse functions on N, chalcogens and halogens. Every structure, vibration and energy here is from DFT or beyond. ", "energies": "Final energies are single points by PySCF, in the def2-TZVPD basis with density fitting, in SMD's continuum of water at 25 °C, with SMD18's radii for Br and I and at least 2 Å for each metal. Elements past Kr have def2's scalar-relativistic core potentials, and there is no other relativity, no spin–orbit coupling and no counterpoise correction. The second continuum is C-PCM, with 1.2 times the van der Waals radii (1.32 Å for H, and at least 2.4 Å for metals) and no surface tensions. The values in a vacuum are on the same structures. There most ions with two or more negative charges don't bind their last electrons, which only the basis holds in. CCSD(T) is a composite estimate of its basis limit in a vacuum, with ωB97M-V's solvation energy added: Hartree–Fock in quadruple zeta, MP2's correlation extrapolated from triple and quadruple zeta (both by PySCF), and Psi4's DLPNO-CCSD(T) less its local MP2 in triple zeta, with its normal cut-offs, but for a tight one on pairs and looser ones on triples. The bases are jun-cc-pV(n+d)Z for H, B to F and Al to Cl, cc-pwCVnZ for the d block, and aug-cc-pwCVnZ less its highest diffuse shell for the heavier p block, with core potentials from Cu on. The d block's outer cores and the heavier p block's d shells are correlated, and other cores are frozen. On 14 small reactions of ours, the local approximation was 0.014 eV (0.6% of their mean size) from canonical CCSD(T) on average, and at most 0.04 eV (3%), and bound every complex a little too weakly.", "charges_and_bond_orders": "Charges, Wiberg's bond orders (both in intrinsic atomic orbitals) and frontier levels are ωB97M-V's in SMD. Atoms are numbered by their lines in that point's own structure, and angles are in degrees.", "free_energies": "A free energy adds to each method's energy the zero-point and thermal terms of a rigid rotor and harmonic oscillator, with Grimme's free-rotor entropy for soft modes, at 1 mol/L. Each state is the lowest arrangement that was found for it, with no symmetry number or entropy of conformers, so values are for one bond. Changes of conformer and of hydrogen bonds, the moves of protons away from an intermediate's centre or within the reactants' and products' complexes, and a metal's uptake of water are all taken to be fast.", "barriers_and_rates": "The barrier is the largest rise in free energy along the path, from the separate reactants, their complex, or any intermediate that is reached before that rise's top. B3LYP-D4, with estimated thermal terms, judges which minima off the path are so reached. But where such a minimum seemed deep enough to raise the barrier, and its way in lay within about 30 kJ/mol of that top, ωB97M-V at 25 °C settles it for all methods. Every method's barrier is along the path that is lowest by ωB97M-V, which needn't be its own lowest. Rates are Eyring's, with no tunnelling or recrossing. The continuum is that of pure water at 25 °C at every temperature, which is a rough stand-in for a hot or concentrated bath, and its own entropy is counted in the energy. Bringing molecules together costs a gas's entropy here, so a barrier from the separate reactants probably grows too fast with temperature, by roughly 15 kJ/mol in 100 K, and these rates give no reliable activation energy."}, "known_errors": "These calculations missed their check against measurements, in every method. On 31 measured rates of molecules in water, ωB97M-V's barriers are 13 kJ/mol (17%) off on average, which is over a hundredfold in rate. It orders 49 of 53 clearly different pairs of molecules' rates rightly, but its differences are about as far off as the measured ones are large. Against 19 etch rates of Si, Ge and their compounds, each taken as one site's barrier, it's 27 kJ/mol (30%) off, and orders only 16 of 21 clear pairs rightly, so it doesn't predict selectivities. Its 22 activation energies are 30 kJ/mol (51%) too low on average. No molecule tested an oxidation, fluoride's attack on Si, or any bond of Si or Ge but Si–O, and nothing tested HfO₂, ZrO₂, a low-k film or any III–V compound but AlN. For bonds of Ge, ωB97M-V rightly makes SiGe slower than Si in TMAH, but with a barrier 40 kJ/mol (46%) too high. That of Ge in H₂O₂ is 57 (83%) too high, which wrongly makes it slower than Si there, though it really etches far faster. In our own tests, three new searches in place of the one, with an earlier and less thorough way of following them up, moved 102 barriers by 4 kJ/mol (6%) on average, 13 of them by over 10, and by at most 26. Converging and vibrating the structures again in a triple-zeta basis on every atom moved 21 smaller cases' barriers by 1.2 kJ/mol (1.4%) on average, and by at most 4. The forces leave out the grid's response. Adding it, on a finer grid, moved 34 structures' free energies by 0.3 kJ/mol on average (0.4% of a typical barrier), and by at most 3.", "separate_reactants": {"about": "The zero of every level is the cluster alone at 1 mol/L, and the etchant together with its waters at 1 mol/L, each in the continuum.", "cluster": {"centre": "Ge2", "centre's_charge": 0.92, "centre's_neighbours": [{"atoms": "Ge2–Ge5", "group": "GeH₃, which leaves", "length_ang": 2.448, "bond_order": 0.93, "charge": 0.25}, {"atoms": "Ge2–O1", "group": "OH", "length_ang": 1.833, "bond_order": 0.74, "charge": -0.89, "hydrogen_bonds_accepted": 0, "angle_from_the_leaving_atom": 109}, {"atoms": "Ge2–O3", "group": "OH", "length_ang": 1.833, "bond_order": 0.74, "charge": -0.89, "hydrogen_bonds_accepted": 0, "angle_from_the_leaving_atom": 109}, {"atoms": "Ge2–Ge4", "group": "GeH₃", "length_ang": 2.439, "bond_order": 0.95, "charge": 0.28, "angle_from_the_leaving_atom": 123}], "highest_filled_eV": -9.224, "lowest_empty_eV": 0.907}, "etchant_with_its_waters": {"molecules": "NH₃ + 3 H₂O", "highest_filled_eV": -10.594, "imaginary_modes_counted_as_real_per_cm": ["14i"]}}, "mechanism": "direct: no adduct of the new group was found to lie on the path", "lowest_path_found": [{"point": "the reactants' complex", "molecules": "Ge₃H₈O₂ + NH₃ + 3 H₂O", "free_energy_at_25_C_kJ_per_mol": {"ωB97M-V": 20.0, "PBE0-D3(BJ)": 14.9, "r²SCAN-D4": 14.0, "LC-ωPBE-D3(BJ)": 20.2, "ωB97M-V in C-PCM": 14.7}, "energy_without_thermal_terms_by_ωB97M-V_kJ_per_mol": -43.6, "centre": "Ge2", "centre's_charge": 0.89, "centre's_neighbours": [{"atoms": "Ge2–Ge5", "group": "GeH₃, which leaves", "length_ang": 2.444, "bond_order": 0.94, "charge": 0.27}, {"atoms": "Ge2–O1", "group": "OH", "length_ang": 1.823, "bond_order": 0.76, "charge": -0.87, "hydrogen_bonds_accepted": 1, "angle_from_the_leaving_atom": 110}, {"atoms": "Ge2–O3", "group": "OH", "length_ang": 1.832, "bond_order": 0.73, "charge": -0.86, "hydrogen_bonds_accepted": 1, "angle_from_the_leaving_atom": 104}, {"atoms": "Ge2–Ge4", "group": "GeH₃", "length_ang": 2.442, "bond_order": 0.94, "charge": 0.27, "angle_from_the_leaving_atom": 122}], "imaginary_modes_counted_as_real_per_cm": ["27i"]}, {"point": "saddle 1", "what": "Between the two ends of its descents, Ge2–N6 forms and Ge2–Ge5 breaks.", "unstable_mode_per_cm": "47i", "that_mode_mostly_changes": ["Ge2–Ge5"], "free_energy_at_25_C_kJ_per_mol": {"ωB97M-V": 120.6, "PBE0-D3(BJ)": 119.4, "r²SCAN-D4": 117.5, "LC-ωPBE-D3(BJ)": 135.7, "ωB97M-V in C-PCM": 116.8}, "energy_without_thermal_terms_by_ωB97M-V_kJ_per_mol": 54.2, "centre": "Ge2", "centre's_charge": 1.26, "centre's_neighbours": [{"atoms": "Ge2–Ge5", "group": "GeH₃, which leaves", "length_ang": 3.541, "bond_order": 0.11, "charge": -0.4}, {"atoms": "Ge2–O1", "group": "OH", "length_ang": 1.781, "bond_order": 0.83, "charge": -0.89, "hydrogen_bonds_accepted": 0, "angle_from_the_leaving_atom": 88}, {"atoms": "Ge2–O3", "group": "OH", "length_ang": 1.808, "bond_order": 0.74, "charge": -0.84, "hydrogen_bonds_accepted": 1, "angle_from_the_leaving_atom": 71}, {"atoms": "Ge2–Ge4", "group": "GeH₃", "length_ang": 2.432, "bond_order": 0.93, "charge": 0.32, "angle_from_the_leaving_atom": 78}, {"atoms": "Ge2–N6", "group": "NH₃", "length_ang": 1.99, "bond_order": 0.58, "charge": -0.74, "hydrogen_bonds_accepted": 0, "angle_from_the_leaving_atom": 164}], "other_imaginary_modes_counted_as_real_per_cm": ["31i"]}, {"point": "intermediate 1", "what": "an intermediate with the bond broken and a new group on the centre", "molecules": "Ge₂H₈NO₂⁺ + GeH₃⁻ + 3 H₂O", "free_energy_at_25_C_kJ_per_mol": {"ωB97M-V": 116.8, "PBE0-D3(BJ)": 112.6, "r²SCAN-D4": 109.8, "LC-ωPBE-D3(BJ)": 131.7, "ωB97M-V in C-PCM": 122.7}, "energy_without_thermal_terms_by_ωB97M-V_kJ_per_mol": 51.5, "centre": "Ge2", "centre's_charge": 1.3, "centre's_neighbours": [{"atoms": "Ge2–Ge5", "group": "GeH₃, which leaves", "length_ang": 4.373, "bond_order": 0, "charge": -0.38}, {"atoms": "Ge2–O1", "group": "OH", "length_ang": 1.782, "bond_order": 0.83, "charge": -0.88, "hydrogen_bonds_accepted": 0, "angle_from_the_leaving_atom": 121}, {"atoms": "Ge2–O3", "group": "OH", "length_ang": 1.793, "bond_order": 0.78, "charge": -0.84, "hydrogen_bonds_accepted": 1, "angle_from_the_leaving_atom": 43}, {"atoms": "Ge2–Ge4", "group": "GeH₃", "length_ang": 2.435, "bond_order": 0.93, "charge": 0.32, "angle_from_the_leaving_atom": 125}, {"atoms": "Ge2–N6", "group": "NH₃", "length_ang": 1.976, "bond_order": 0.6, "charge": -0.75, "hydrogen_bonds_accepted": 0, "angle_from_the_leaving_atom": 60}]}, {"point": "saddle 2", "what": "Between the two ends of its descents, H10 moves from O1 to Ge5.", "unstable_mode_per_cm": "1372i", "that_mode_mostly_changes": ["O1–H10", "Ge5–H10"], "free_energy_at_25_C_kJ_per_mol": {"ωB97M-V": 131.7, "PBE0-D3(BJ)": 122.7, "r²SCAN-D4": 113.4, "LC-ωPBE-D3(BJ)": 135.3, "ωB97M-V in C-PCM": 135.1}, "energy_without_thermal_terms_by_ωB97M-V_kJ_per_mol": 88.5, "centre": "Ge2", "centre's_charge": 1.3, "centre's_neighbours": [{"atoms": "Ge2–Ge5", "group": "GeH₃, which leaves", "length_ang": 4.132, "bond_order": 0, "charge": -0.11}, {"atoms": "Ge2–O1", "group": "OH", "length_ang": 1.758, "bond_order": 0.88, "charge": -0.89, "hydrogen_bonds_accepted": 2, "angle_from_the_leaving_atom": 43}, {"atoms": "Ge2–O3", "group": "OH", "length_ang": 1.805, "bond_order": 0.76, "charge": -0.88, "hydrogen_bonds_accepted": 0, "angle_from_the_leaving_atom": 100}, {"atoms": "Ge2–Ge4", "group": "GeH₃", "length_ang": 2.437, "bond_order": 0.91, "charge": 0.29, "angle_from_the_leaving_atom": 86}, {"atoms": "Ge2–N6", "group": "NH₃", "length_ang": 1.98, "bond_order": 0.59, "charge": -0.74, "hydrogen_bonds_accepted": 0, "angle_from_the_leaving_atom": 143}], "other_changing_bonds": [{"atoms": "O1–H10", "length_ang": 1.264, "bond_order": 0.36}, {"atoms": "Ge5–H10", "length_ang": 1.83, "bond_order": 0.57}], "other_imaginary_modes_counted_as_real_per_cm": ["24i"]}, {"point": "the products' complex", "molecules": "Ge₂H₉NO₃ + GeH₄ + 2 H₂O", "free_energy_at_25_C_kJ_per_mol": {"ωB97M-V": 23.0, "PBE0-D3(BJ)": 37.5, "r²SCAN-D4": 22.5, "LC-ωPBE-D3(BJ)": 26.7, "ωB97M-V in C-PCM": 21.3}, "energy_without_thermal_terms_by_ωB97M-V_kJ_per_mol": -38.7, "centre": "Ge2", "centre's_charge": 1.31, "centre's_neighbours": [{"atoms": "Ge2–Ge5", "group": "GeH₄, which leaves", "length_ang": 4.36, "bond_order": 0, "charge": 0.39}, {"atoms": "Ge2–O1", "group": "OH", "length_ang": 1.83, "bond_order": 0.71, "charge": -0.9, "hydrogen_bonds_accepted": 0}, {"atoms": "Ge2–O3", "group": "OH", "length_ang": 1.814, "bond_order": 0.73, "charge": -0.9, "hydrogen_bonds_accepted": 0}, {"atoms": "Ge2–Ge4", "group": "GeH₃", "length_ang": 2.443, "bond_order": 0.89, "charge": 0.22}, {"atoms": "Ge2–N6", "group": "NH₃", "length_ang": 2.183, "bond_order": 0.37, "charge": -0.75, "hydrogen_bonds_accepted": 0}, {"atoms": "Ge2–O9", "group": "OH", "length_ang": 1.924, "bond_order": 0.57, "charge": -0.88, "hydrogen_bonds_accepted": 1}]}], "barrier": {"at_25_C_kJ_per_mol": {"ωB97M-V": 131.7, "PBE0-D3(BJ)": 122.7, "r²SCAN-D4": 117.5, "LC-ωPBE-D3(BJ)": 135.7, "ωB97M-V in C-PCM": 135.1}, "range_over_the_methods_kJ_per_mol": 18.2, "that_range_as_percent_of_ωB97M-V's_barrier": 14, "by_ωB97M-V_it_runs": "from the separate reactants to saddle 2", "its_parts_by_ωB97M-V_kJ_per_mol": {"energy_in_a_vacuum": 137.9, "the_continuum": -49.4, "zero_point_energy": -7.7, "thermal_enthalpy": -0.2, "minus_T_times_entropy": 51.1}, "the_same_rise_by_the_structures'_B3LYP-D4_kJ_per_mol": 126.4}, "rates": [{"celsius": 25, "barrier_by_ωB97M-V_kJ_per_mol": 131.7, "log10_of_the_rate_per_second_with_1_mol_per_L_of_etchant": {"ωB97M-V": -10.3, "PBE0-D3(BJ)": -8.7, "r²SCAN-D4": -7.8, "LC-ωPBE-D3(BJ)": -11.0, "ωB97M-V in C-PCM": -10.9}, "log10_of_the_dilute_rate_constant_from_the_separate_reactants_by_ωB97M-V_L_per_mol_s": -10.3}, {"celsius": 80, "barrier_by_ωB97M-V_kJ_per_mol": 141.7, "log10_of_the_rate_per_second_with_1_mol_per_L_of_etchant": {"ωB97M-V": -8.1, "PBE0-D3(BJ)": -6.8, "r²SCAN-D4": -6.2, "LC-ωPBE-D3(BJ)": -8.9, "ωB97M-V in C-PCM": -8.6}}], "net_reaction": {"about": "That bond's reaction with the neutral reagent, between separate molecules in the continuum with no explicit water, each at 1 mol/L but for water, which is pure. Against eight measured equilibria, ωB97M-V's net reactions are 28 kJ/mol (109%) too favourable for the four in which HF replaces a borate's OH, and 6 (47%) off on average for the rest.", "smiles": "N + [OH][Ge]([OH])([GeH3])[GeH3] >> [GeH4] + [NH2][Ge]([OH])([OH])[GeH3]", "free_energy_at_25_C_kJ_per_mol": {"ωB97M-V": 4.7, "PBE0-D3(BJ)": 14.1, "r²SCAN-D4": 7.5, "LC-ωPBE-D3(BJ)": 5.5, "CCSD(T)": 7.6, "ωB97M-V in C-PCM": 4.6}, "energy_without_thermal_terms_by_ωB97M-V_kJ_per_mol": 14.3}, "other_saddles_or_held_points": {"about": "These are the structures' own B3LYP-D4 energies, with no thermal terms, above the reactants' complex. None is on the paths above.", "list": [{"between": ["the reactants' complex", "an adduct"], "is_a_saddle": false, "energy_kJ_per_mol": 32.7, "changing_bonds_ang": ["Ge–N 3.51"]}, {"between": ["the reactants' complex", "an adduct"], "is_a_saddle": true, "energy_kJ_per_mol": 105.6, "changing_bonds_ang": ["Ge–N 2.06", "Ge–O 2.76"]}, {"between": ["intermediate 1", "an intermediate with the bond broken and a new group on the centre"], "is_a_saddle": true, "energy_kJ_per_mol": 126.0, "changing_bonds_ang": ["Ge–O 3.23"]}, {"between": ["the products' complex", "an intermediate with the bond broken and a new group on the centre"], "is_a_saddle": true, "energy_kJ_per_mol": 128.1, "changing_bonds_ang": ["Ge–H 1.85", "O–H 1.25"]}, {"between": ["intermediate 1", "an adduct"], "is_a_saddle": true, "energy_kJ_per_mol": 137.4, "changing_bonds_ang": ["Ge–Ge 3.34", "Ge–O 2.67"]}]}, "starts_in_the_search": 9139, "series": ["Ge–GeH₃, with OH or GeH₃ on the centre, in which what changes is the number of GeH₃ groups on the centre", "Ge(GeH₃)–GeH₃, with H or OH on the centre, in which what changes is the number of OH groups on the centre", "Ge(GeH₃)–GeH₃, with OH or F on the centre, in which what changes is the number of F groups on the centre", "M(OH)₂ with two M′H₃ groups, one of which leaves, in which what changes is the elements M and M′", "Ge(GeH₃)(OH)₂–GeH₃ with each etchant"], "structures_ang": {"the separate cluster": ["O -1.349 -1.132 1.211", "Ge -0.415 0.057 0.174", "O -1.645 1.314 -0.341", "Ge 1.050 1.229 1.732", "Ge 0.430 -1.097 -1.813", "H -1.805 -1.797 0.670", "H -2.152 1.022 -1.116", "H 0.211 1.858 2.860", "H 2.054 0.228 2.332", "H 1.812 2.332 0.977", "H 1.154 -0.086 -2.721", "H 1.410 -2.206 -1.389", "H -0.755 -1.722 -2.577"], "the reactants' complex": ["O 1.324 -0.404 -0.184", "Ge -0.002 -0.187 1.048", "O -1.312 0.769 0.195", "Ge 1.003 1.174 2.809", "Ge -1.058 -2.339 1.523", "N 0.374 -2.003 -2.153", "O -2.510 -0.586 -1.859", "O 2.129 1.982 -1.137", "O -0.221 3.211 -0.474", "H 1.022 -1.020 -0.935", "H -0.992 1.672 -0.054", "H -0.096 1.678 3.763", "H 1.732 2.378 2.183", "H 2.013 0.325 3.604", "H -1.792 -2.848 0.268", "H 0.021 -3.356 1.934", "H -2.070 -2.181 2.674", "H -0.587 -1.670 -2.280", "H 0.319 -2.993 -1.905", "H 1.891 1.079 -0.790", "H -2.081 -0.084 -1.121", "H -2.889 -1.367 -1.428", "H 0.838 -1.950 -3.062", "H 2.878 2.273 -0.595", "H -0.596 3.598 -1.278", "H 0.661 2.850 -0.747"], "saddle 1": ["O 0.653 -1.733 -0.175", "Ge 0.792 -0.006 -0.590", "O -0.740 0.900 -0.275", "Ge 2.177 0.463 -2.534", "Ge -1.476 -0.597 -3.244", "N 1.694 0.702 1.036", "O -1.812 1.807 2.071", "O -0.688 -2.222 2.127", "O -0.033 0.169 3.268", "H 0.124 -1.903 0.651", "H -1.298 0.720 -1.069", "H 1.622 1.744 -3.167", "H 2.057 -0.741 -3.473", "H 3.622 0.658 -2.044", "H -1.211 -0.047 -4.720", "H -3.041 -0.848 -3.465", "H -1.048 -2.100 -3.572", "H 1.819 1.719 0.978", "H 2.626 0.287 1.149", "H 1.145 0.500 1.900", "H -1.497 1.498 1.186", "H -2.735 1.517 2.127", "H -1.649 -2.238 2.002", "H -0.508 -1.394 2.636", "H 0.148 0.340 4.204", "H -0.744 0.806 2.993"], "intermediate 1": ["O -1.684 -1.622 -0.543", "Ge -0.323 -0.815 -1.361", "O 1.115 -0.914 -0.294", "Ge -0.035 -1.530 -3.671", "Ge 2.270 1.990 0.769", "N -0.816 1.095 -1.244", "O -1.655 -0.952 2.120", "O 0.821 -2.020 2.203", "O -1.304 1.703 1.464", "H -1.747 -1.396 0.420", "H 1.534 -0.026 -0.050", "H 0.450 -2.983 -3.632", "H 1.012 -0.595 -4.290", "H -1.397 -1.399 -4.364", "H 1.990 3.327 -0.063", "H 3.621 2.517 1.437", "H 1.340 2.428 2.007", "H -1.019 1.366 -0.247", "H -0.061 1.701 -1.587", "H -1.652 1.292 -1.807", "H -0.776 -1.367 2.323", "H -2.285 -1.310 2.764", "H 0.993 -1.659 1.298", "H 1.463 -1.572 2.777", "H -1.442 0.787 1.802", "H -0.412 1.954 1.768"], "saddle 2": ["O 0.158 -0.919 0.479", "Ge 1.200 0.464 0.170", "O 2.774 0.084 0.965", "Ge 1.292 1.394 -2.081", "Ge 0.401 -3.165 -1.636", "N 0.451 1.795 1.431", "O -2.183 2.312 0.523", "O -0.665 -1.137 3.074", "O -2.441 -0.338 -0.076", "H 0.275 -1.844 -0.374", "H 3.494 0.656 0.652", "H 1.739 0.258 -3.009", "H -0.125 1.874 -2.423", "H 2.294 2.556 -2.086", "H 0.047 -4.646 -1.233", "H 1.812 -3.392 -2.298", "H -0.484 -3.015 -2.931", "H 1.032 2.640 1.485", "H 0.388 1.395 2.375", "H -0.514 2.074 1.131", "H -2.363 1.369 0.272", "H -2.186 2.800 -0.314", "H -1.533 -0.709 3.075", "H -0.368 -1.087 2.130", "H -2.989 -0.824 0.558", "H -1.506 -0.595 0.139"], "the products' complex": ["O 1.721 -2.590 -1.015", "Ge 0.657 -1.239 -0.389", "O 1.127 0.375 -1.070", "Ge -1.429 -1.691 0.798", "Ge -1.986 2.188 -0.914", "N -0.290 -1.487 -2.340", "O 1.618 2.455 0.778", "O 0.826 0.880 2.881", "O 1.654 -1.061 1.247", "H 2.339 -2.858 -0.317", "H 1.360 1.027 -0.371", "H -1.208 -2.885 1.747", "H -1.841 -0.463 1.626", "H -2.551 -2.037 -0.198", "H -3.290 3.008 -0.943", "H -2.291 0.742 -1.335", "H -0.974 2.811 -1.890", "H 0.383 -1.340 -3.097", "H -1.047 -0.810 -2.467", "H -0.690 -2.421 -2.464", "H 0.882 3.042 0.545", "H 1.323 2.001 1.605", "H 1.129 0.100 2.334", "H 1.405 0.890 3.658", "H 2.584 -0.839 1.080", "H -1.410 2.201 0.510"]}, "run_times": ["search by a learned potential (OrbMol-v2) plus a model of solvation (26 atoms): 702 s on 32 vCPUs (Intel Xeon).", "convergence of saddles, with the descents to their ends, by B3LYP-D4 in C-PCM water, in PySCF, 14 runs (26 atoms): 102 to 2,369 s each on 8 vCPUs (AMD EPYC, Intel Xeon).", "relaxation of the lowest candidates by B3LYP-D4 in C-PCM water, in PySCF, 3 runs (26 atoms): 371 to 624 s each on 8 vCPUs (AMD EPYC, Intel Xeon).", "vibrations by B3LYP-D4 in C-PCM water, in PySCF, 6 runs (13 to 26 atoms): 180 to 1,343 s each on 16 vCPUs (AMD EPYC, Intel Xeon).", "def2-TZVPD single points in PySCF, in four functionals in SMD water, and in ωB97M-V also in C-PCM and a vacuum, 14 runs (4 to 26 atoms): 14 to 1,641 s each on 4 vCPUs (AMD EPYC, Intel Xeon).", "search by a learned potential (OrbMol-v2) plus a model of solvation, 3 runs (12 to 13 atoms): 69 to 248 s each on 16 vCPUs (AMD EPYC, Intel Xeon).", "relaxation of the lowest candidates by B3LYP-D4 in C-PCM water, in PySCF, 5 runs (4 to 13 atoms): 19 to 264 s each on 4 vCPUs (AMD EPYC, Intel Xeon).", "vibrations by B3LYP-D4 in C-PCM water, in PySCF, 4 runs (4 to 13 atoms): 12 to 287 s each on 4 vCPUs (AMD EPYC).", "search by a learned potential (OrbMol-v2) plus a model of solvation, 2 runs (4 to 5 atoms): 14 to 15 s each on 4 vCPUs (AMD EPYC)."]}